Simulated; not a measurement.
{"formula": "VW", "space_group": "Imma", "property": "orbital make-up of the electronic states", "method": {"name": "r²SCAN, with Löwdin's projections of the states", "program": "our DFT code", "known_error": "In our tests on 61 crystals, our DFT code and VASP agreed within 0.05 eV on a centre and 1 point on a share nine times in ten, but another choice of orbitals often changes a share by 10 to 60% of itself, and typically moves a centre by 0.1 eV, or by 0.3 for an early metal's d and 0.7 for a metal's p."}, "notes": ["Our DFT code projects the states on free atoms' orbitals, made orthogonal by Löwdin's method, and our own script averages over energy, so counts and shares are approximate.", "A shell's centre is the mean energy of the middle 80% of its filled states, over all its element's atoms, and its marks are the means around their 10% and 90% points. Its count includes its share of the bonds, so a formally empty shell has one too.", "Energies are from the Fermi level, and states are counted down to −17 eV. A shell may have gaps between its marks, so its centre is a mean and needn't be a level. Weight in a distant band can pull a mark far out, and the centre too.", "Densities of states are of both spins, and are converged to about 5%, except beside narrow peaks and in dips. Those at the Fermi level are averaged over about 0.1 eV, so beside a steep edge they take in its tail.", "The rest of the states lies in shells that aren't named, such as most elements' outer s, or in no orbital, as between the atoms. Most metals' empty p shells aren't projected on, so their neighbours' counts and shares take in part of that weight.", "These states are calculated without spin–orbit coupling, which would split W 5d."], "values": {"filled_shells": {"V 3d": {"electrons_per_atom": 3.9, "centre_eV": -1.55, "lower_mark_eV": -3.7, "upper_mark_eV": -0.3}, "W 5d": {"electrons_per_atom": 5.1, "centre_eV": -2.29, "lower_mark_eV": -4.2, "upper_mark_eV": -0.6}}, "states_at_the_fermi_level_per_eV_per_atom": 0.83, "mean_states_per_eV_per_atom_in_ranges_from_the_fermi_level": {"−1.5 to 0 eV": 1.38, "−0.3 to 0 eV": 1.06, "0 to 0.3 eV": 0.59, "0 to 1.5 eV": 0.52}, "shares_at_the_fermi_level_percent": {"V 3d": 60, "W 5d": 26, "the rest": 15}, "states_at_the_fermi_level_per_eV_per_atom_of_its_element": {"V 3d": 0.99, "W 5d": 0.43}}, "structure": {"cell": {"a": 3.077, "b": 4.302, "c": 8.763}, "sites": [["V", "4e", 0, 0.25, 0.1244], ["W", "4e", 0, 0.25, 0.6247]], "relaxed_in": "r²SCAN", "starting_structure": "a calculated one from the Open Quantum Materials Database"}, "ground_state": {"method": "r²SCAN", "program": "our DFT code", "energy_above_hull_meV_per_atom": 0, "magnetic_order": "none"}, "notes_on_the_results": {"notes": ["Within 1.5 eV of the Fermi level the density of states, per eV and atom and averaged over about 0.1 eV, is highest (1.72) at −0.85 eV. It stays above half of that from −2.43 to −0.03 eV, which reaches beyond those 1.5 eV. Within 1.5 eV of the Fermi level it is lowest (0.40) at +0.60 eV."]}, "run_times": {"this_property": ["Our DFT code, r²SCAN single point with density of states (4 atoms, 12×12×12 k-mesh, 23×23×23 k-mesh for the density of states): 10 s on 16 vCPUs (AMD EPYC)."]}}